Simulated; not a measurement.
{"formula": "CuSb6O8(SO4)2", "space_group": "P-1", "property": "electronic permittivity and Born charges", "method": {"name": "HSE06 perturbation theory, with the ions held, on the structure from r²SCAN+rVV10, in its magnetic order", "program": "dft", "known_error": "In our tests of HSE06 on 15 magnetic insulators, beside four in which it gave no value or didn't finish, the electronic permittivity was typically 6% from the measured one, and no crystal's mean error was much over 10%, except in two compounds of Eu, whose values were 20 and 51% too high, but no tested crystal was made of layers or chains."}, "notes": ["The indices and the reflectance, at normal incidence, hold well below the gap and above the vibrations, and the polarisability is by Clausius and Mossotti's relation. A single permittivity is a mean over directions, and the single index and the reflectance follow from the mean electronic permittivity. The principal indices are listed lowest first, and the birefringence is their spread.", "Tensors have x along a and y in the plane of a and b, and a Born tensor is that of the atom at its site's listed position, with a row for each direction of the field. An element's sites are numbered in the structure's order.", "The structure's stability wasn't tested in HSE06.", "The values leave out spin–orbit coupling.", "The remaining notes are on the crystal's structure and ground state.", "r²SCAN binds monovalent Cu in oxides too weakly against divalent Cu and the metal, by about 0.1 eV for each Cu atom in our test against measurement. So it makes Cu₂O unstable against CuO and Cu, though the real one is stable.", "Without a U, the gap in r²SCAN+rVV10 of a compound with moments on an open d shell can be several times too narrow.", "r²SCAN+rVV10 can choose the wrong magnetic order, or give one to a crystal that really has none."], "caution": "Some of these results are doubtful; see the notes after them.", "values": {"electronic_permittivity": 3.89, "refractive_index": 1.97, "principal_refractive_indices": [1.917, 1.988, 2.008], "birefringence": 0.091, "reflectance_below_the_gap": 0.107, "electronic_polarisability_Å3_per_formula_unit": 42.5, "electronic_permittivity_tensor": [[3.92, 0.08, -0.13], [0.08, 3.96, 0.06], [-0.13, 0.06, 3.78]], "born_charges_e": [{"site": "Cu", "mean": 1.9, "tensor": [[2.03, 0.25, -0.73], [0.18, 1.63, 0.24], [-0.59, 0.19, 2.03]]}, {"site": "Sb1", "mean": 4.02, "tensor": [[4.27, -0.15, -0.2], [0.22, 4.17, 0], [-0.43, -0.16, 3.63]]}, {"site": "Sb2", "mean": 3.87, "tensor": [[4.45, -0.22, -0.17], [-0.56, 3.51, 0.29], [-0.36, 0.14, 3.63]]}, {"site": "Sb3", "mean": 3.67, "tensor": [[3.08, -0.14, 0.28], [0.14, 4.05, -0.57], [0.28, -0.26, 3.87]]}, {"site": "O1", "mean": -2.14, "tensor": [[-2.46, -1.21, -0.04], [-0.95, -2.14, -0.53], [0.06, -0.31, -1.81]]}, {"site": "O2", "mean": -2.05, "tensor": [[-1.8, 0.65, 0.01], [0.7, -2.63, -0.68], [0.09, -0.85, -1.71]]}, {"site": "O3", "mean": -1.81, "tensor": [[-2.57, 0.2, 0.56], [0.24, -1.33, 0.1], [0.38, 0.03, -1.54]]}, {"site": "O4", "mean": -2.07, "tensor": [[-1.95, -0.85, 0.47], [-0.98, -2.33, 0.52], [0.49, 0.74, -1.94]]}, {"site": "O5", "mean": -1.85, "tensor": [[-1.51, 0.1, -0.33], [0.16, -1.29, -0.27], [-0.68, -0.28, -2.75]]}, {"site": "O6", "mean": -2.12, "tensor": [[-1.82, -0.65, 0.21], [-1.06, -2.28, -1.14], [-0.18, -0.78, -2.26]]}, {"site": "O7", "mean": -2.44, "tensor": [[-2.6, 1.46, 0.14], [0.91, -2.55, 0.86], [0.31, 0.73, -2.18]]}, {"site": "O8", "mean": -2.22, "tensor": [[-1.9, 0.42, 0.61], [0.98, -2.32, 1.19], [0.35, 0.82, -2.43]]}, {"site": "S", "mean": 4.19, "tensor": [[3.79, 0.27, -1.18], [0.11, 4.32, 0.11], [-0.03, 0.08, 4.47]]}]}, "structure": {"cell": {"a": 5.514, "b": 7.654, "c": 9.263, "alpha": 96.37, "beta": 93.7, "gamma": 109.89}, "sites": [["Cu", "1a", 0, 0, 0], ["Sb", "2i", 0.2963, 0.9822, 0.7195], ["Sb", "2i", 0.3423, 0.356, 0.303], ["Sb", "2i", 0.3431, 0.6636, 0.9829], ["O", "2i", 0.0361, 0.16, 0.1835], ["O", "2i", 0.058, 0.5187, 0.2715], ["O", "2i", 0.1058, 0.2603, 0.5982], ["O", "2i", 0.2482, 0.8499, 0.2533], ["O", "2i", 0.323, 0.7342, 0.4791], ["O", "2i", 0.3314, 0.129, 0.9227], ["O", "2i", 0.4422, 0.7985, 0.7961], ["O", "2i", 0.4638, 0.48, 0.1278], ["S", "2i", 0.1283, 0.712, 0.3559]], "relaxed_in": "r²SCAN+rVV10", "starting_structure": "a measured one from the Crystallography Open Database"}, "ground_state": {"method": "r²SCAN+rVV10", "program": "dft", "energy_above_hull_meV_per_atom": 10, "magnetic_order": "antiferromagnetic"}, "notes_on_the_results": {"notes": ["Light that passes straight through the layers has indices of 1.963 and 2.006, which differ by 0.043.", "Where the gap without exact exchange is narrow or closed, as it is here, HSE06's electronic permittivity can be far off."]}, "run_times": {"this_property": ["HSE06 single point (50 atoms, 12 k-points, spin-polarised): 1.9 min on 16 vCPUs (AMD EPYC).", "HSE06 DFPT permittivity and Born charges with their ground state (50 atoms, 12 k-points, spin-polarised): 2.4 h on 32 vCPUs (AMD EPYC).", "Together these used 78 vCPU-hours."]}}